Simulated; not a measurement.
{"material": "amorphous Al₀.₇Ti₀.₃O₁.₆₅ on monolayer WSe₂", "family": "amorphous insulators on monolayer channels", "design": {"channel": "WSe2", "host": "Al", "guest": "Ti", "share": 0.3, "nitrogen": 0}, "what": "one periodic stack of amorphous Al₀.₇Ti₀.₃O₁.₆₅ and monolayer WSe₂, with two interfaces", "formula": "Al36Ti16W12H8O90Se24", "method": "A stack is periodic, with one perfect trigonal prismatic sheet of 12 formula units between the two faces of a film of the insulator. The film was melted and quenched alone by the learned potential PET-MAD, with every mass set to 25 u, and four hydrogens on each face, which extra anions balance (two H₂O in an oxide). Restraints kept it within 21 Å, the anions apart, and each hydrogen on an anion near its face. That potential, with D3's dispersion, laid the sheet on the film and set the stack's height. Then r²SCAN+rVV10 relaxed its atoms for up to about eight steps at Γ, and r²SCAN at one other k-point lined up the sheet and the film's middle by the potentials at their atoms. The insulator's edges are medians over 6 cells of the glass alone, which PET-MAD quenched and r²SCAN relaxed. They are from PBE0 with 1/ε∞ of exact exchange, in one snapshot of PET-MAD's zero-point and 300 K vibrations. The sheet is cut from the 2H crystal, as r²SCAN+rVV10 relaxes that. Its edges are the free sheet's in HSE06, each moved as spin–orbit coupling moves r²SCAN's. The code is our DFT code, but for the crystal, the spin–orbit shifts and the glass's ε∞, which are VASP's.", "check_against_measurements": {"summary": "This method failed its check, against 20 barriers for holes by photoemission on MoS₂ and WS₂ of one or more layers. A change of insulator was 1.31 eV off (root mean square), where 0.5 was allowed and predicting no change gives 1.28. The values were 1.0 eV off, and the worst, one each of TiO₂ and ZnO, 2.5 eV. Three changes of channel on silica were 0.95 eV off, against 0.57. Six conduction edges by internal photoemission were from 0.4 eV too low to 1.4 eV too high. These figures are from before hydrogen was tethered to the anions in the melt. The channel's gap, which the barrier for electrons subtracts, is unchecked, as are the density, the permittivity and the bonds.", "properties": {}}, "caveats": ["The barriers rest on the dipoles of the film's faces, which the potential and the assumed amount of hydrogen set, and the standard errors leave that out. The potential feels no long-range field, and nothing keeps a film unpolarised. So a stack's barriers are for the film's middle, between faces whose own can differ by 2 eV. An insulator that is grown on a sheet may meet it quite differently, and its screening of the sheet's gap isn't included.", "A stack has a gap if r²SCAN gives it over 0.3 eV at its one k-point. The others are averaged in, and the mean is unsound if they are the majority.", "By our own rule, a cell is partly crystallised if its cations' strongest Bragg peak is over half a perfect crystal's. Glassy ones have 0.15 to 0.4 of it, and some lie between.", "The hybrid's gaps of these glasses can miss those of real films by about 2 eV either way. Silica's is 9.9 eV against a measured 8.9 (Afanas'ev and Stesmans, 2000).", "The quick quench leaves defects in some films, such as molecules of water, or silicon with under four anions."], "this_stack": {"electron_barrier_ev": 0.422, "hole_barrier_ev": 3.878, "r2scan_gap_at_one_k_point_ev": 1.118}, "mean_of_all_stacks": {"electron_barrier_ev": 0.297, "hole_barrier_ev": 3.999, "percent_with_a_gap": 87.5}, "partly_crystallised": false, "strongest_bragg_peak_of_the_cations": 0.376, "closest_pair_across_without_hydrogen": {"atoms": "Se–O", "angstrom": 3.01}, "hydrogens_on_no_anion": 0, "oxygens_with_two_or_more_hydrogens": 1, "quench_ps": 14.7, "structure_from_learned_potential": {"lattice_angstrom": [[11.424, 0.0, 0.0], [-5.712, 9.894, 0.0], [0.0, 0.0, 25.2]], "sites_fractional": [["W", 0.1924, 0.6922, 0.0666], ["Se", 0.861, 0.3601, 0.999], ["Se", 0.8604, 0.3602, 0.1307], ["W", 0.359, 0.0263, 0.0661], ["Se", 0.0277, 0.6936, 1.0], ["Se", 0.0249, 0.6918, 0.1321], ["W", 0.1923, 0.1923, 0.066], ["Se", 0.8596, 0.8587, 0.9999], ["Se", 0.859, 0.8593, 0.1323], ["W", 0.3596, 0.5252, 0.0662], ["Se", 0.0261, 0.1918, 0.9995], ["Se", 0.0254, 0.1919, 0.1315], ["W", 0.527, 0.8594, 0.0665], ["Se", 0.1933, 0.5259, 0.0006], ["Se", 0.1924, 0.5242, 0.132], ["W", 0.5265, 0.3607, 0.0651], ["Se", 0.1924, 0.0254, 1.0], ["Se", 0.1925, 0.0264, 0.1322], ["W", 0.6928, 0.6925, 0.0661], ["Se", 0.3585, 0.359, 0.9997], ["Se", 0.3598, 0.3583, 0.1318], ["W", 0.8594, 0.0255, 0.0657], ["Se", 0.5256, 0.6926, 0.0002], ["Se", 0.5261, 0.692, 0.1322], ["W", 0.695, 0.1929, 0.0647], ["Se", 0.3603, 0.8603, 0.0016], ["Se", 0.3599, 0.8599, 0.1323], ["W", 0.8595, 0.5267, 0.0653], ["Se", 0.5258, 0.1919, 0.9996], ["Se", 0.5296, 0.195, 0.1295], ["W", 0.0256, 0.8589, 0.0663], ["Se", 0.6931, 0.527, 0.9993], ["Se", 0.6927, 0.5255, 0.1317], ["W", 0.0262, 0.3584, 0.0656], ["Se", 0.6926, 0.0243, 0.9994], ["Se", 0.6938, 0.0271, 0.1319], ["O", 0.2736, 0.7727, 0.7944], ["Ti", 0.2442, 0.8025, 0.7292], ["O", 0.3483, 0.6656, 0.2577], ["O", 0.3008, 0.709, 0.9018], ["O", 0.3623, 0.4145, 0.6616], ["O", 0.7128, 0.5121, 0.6191], ["O", 0.6708, 0.6391, 0.5587], ["O", 0.148, 0.7912, 0.2586], ["O", 0.7284, 0.249, 0.242], ["Al", 0.139, 0.1473, 0.2935], ["O", 0.2733, 0.7284, 0.4392], ["Al", 0.0987, 0.6953, 0.5923], ["O", 0.9941, 0.0925, 0.5248], ["O", 0.8579, 0.4156, 0.6885], ["Al", 0.3638, 0.1322, 0.3629], ["O", 0.8603, 0.7391, 0.2795], ["O", 0.4303, 0.455, 0.5376], ["O", 0.8108, 0.1281, 0.6035], ["O", 0.5233, 0.7953, 0.818], ["Al", 0.3995, 0.5619, 0.4944], ["O", 0.3565, 0.8129, 0.6711], ["O", 0.4912, 0.7419, 0.5223], ["O", 0.5664, 0.6284, 0.461], ["Al", 0.591, 0.9186, 0.338], ["O", 0.069, 0.8289, 0.3586], ["Al", 0.3541, 0.7204, 0.838], ["Al", 0.7503, 0.3911, 0.7463], ["Ti", 0.5394, 0.8234, 0.6735], ["Al", 0.3519, 0.1177, 0.5746], ["Al", 0.3085, 0.632, 0.3907], ["Al", 0.6848, 0.8999, 0.7911], ["O", 0.0691, 0.6901, 0.6633], ["O", 0.6921, 0.7501, 0.7783], ["Al", 0.6292, 0.0002, 0.4642], ["O", 0.7614, 0.3327, 0.4212], ["Al", 0.7345, 0.1335, 0.7157], ["O", 0.8139, 0.6815, 0.697], ["Al", 0.4084, 0.3657, 0.7248], ["O", 0.1674, 0.2536, 0.2411], ["O", 0.3357, 0.5018, 0.3386], ["O", 0.706, 0.1396, 0.5089], ["O", 0.0085, 0.9781, 0.2845], ["O", 0.3134, 0.5041, 0.4318], ["O", 0.8269, 0.7392, 0.4688], ["O", 0.0422, 0.9899, 0.4377], ["O", 0.551, 0.0004, 0.2914], ["Ti", 0.01, 0.1255, 0.4053], ["Al", 0.5888, 0.3241, 0.403], ["O", 0.6412, 0.7465, 0.6542], ["O", 0.6051, 0.3494, 0.7017], ["Al", 0.7154, 0.6158, 0.7548], ["Ti", 0.7719, 0.7283, 0.6218], ["O", 0.6678, 0.5012, 0.3869], ["O", 0.6404, 0.1657, 0.6643], ["Ti", 0.0584, 0.2078, 0.6984], ["O", 0.2141, 0.1543, 0.5816], ["Al", 0.1246, 0.0314, 0.6379], ["O", 0.7498, 0.4854, 0.5031], ["Al", 0.8341, 0.8784, 0.3145], ["Al", 0.0341, 0.5058, 0.6708], ["O", 0.4592, 0.9376, 0.4824], ["Al", 0.8996, 0.0516, 0.5824], ["Al", 0.105, 0.4537, 0.5465], ["O", 0.7748, 0.4666, 0.2913], ["O", 0.3695, 0.0018, 0.7339], ["O", 0.0295, 0.7225, 0.4456], ["Ti", 0.778, 0.3289, 0.5003], ["O", 0.1566, 0.1032, 0.7039], ["Ti", 0.6684, 0.7804, 0.5141], ["O", 0.6741, 0.2135, 0.7619], ["O", 0.4444, 0.1554, 0.2424], ["O", 0.1459, 0.2289, 0.3548], ["O", 0.7975, 0.0294, 0.829], ["O", 0.0964, 0.377, 0.6716], ["O", 0.6659, 0.8375, 0.3018], ["Al", 0.8713, 0.392, 0.2768], ["O", 0.2603, 0.9882, 0.6266], ["Al", 0.4013, 0.0516, 0.466], ["O", 0.9748, 0.8669, 0.6382], ["O", 0.1813, 0.0534, 0.8178], ["O", 0.4679, 0.295, 0.589], ["Al", 0.5113, 0.171, 0.7272], ["O", 0.1621, 0.5825, 0.7225], ["Al", 0.0415, 0.8386, 0.2901], ["Al", 0.293, 0.3617, 0.3927], ["Ti", 0.8068, 0.2187, 0.3876], ["O", 0.4309, 0.6612, 0.7184], ["O", 0.2652, 0.7923, 0.5649], ["Ti", 0.2608, 0.4975, 0.7077], ["O", 0.9354, 0.224, 0.4291], ["Al", 0.5054, 0.6458, 0.7801], ["O", 0.5306, 0.2194, 0.4603], ["O", 0.8845, 0.0214, 0.3593], ["O", 0.5434, 0.21, 0.3451], ["O", 0.653, 0.0377, 0.3942], ["Al", 0.9885, 0.7733, 0.6906], ["Ti", 0.3142, 0.3488, 0.5915], ["O", 0.9727, 0.7012, 0.559], ["O", 0.5738, 0.5652, 0.2867], ["Ti", 0.1425, 0.1081, 0.4973], ["O", 0.2394, 0.3569, 0.7475], ["Al", 0.9054, 0.653, 0.498], ["O", 0.1706, 0.3555, 0.5718], ["O", 0.9005, 0.1661, 0.7269], ["O", 0.3916, 0.2185, 0.751], ["O", 0.2552, 0.5775, 0.5186], ["O", 0.4699, 0.0623, 0.5743], ["O", 0.7124, 0.3088, 0.5767], ["Al", 0.961, 0.8202, 0.414], ["Al", 0.5721, 0.156, 0.2825], ["O", 0.404, 0.2932, 0.3898], ["O", 0.7917, 0.8753, 0.5743], ["O", 0.8025, 0.7563, 0.3716], ["O", 0.1145, 0.8611, 0.7379], ["O", 0.3113, 0.9859, 0.4039], ["O", 0.5508, 0.921, 0.614], ["Ti", 0.6563, 0.117, 0.5867], ["O", 0.4665, 0.7548, 0.3617], ["O", 0.2815, 0.0568, 0.5087], ["O", 0.3496, 0.5626, 0.8196], ["Ti", 0.1838, 0.658, 0.2754], ["O", 0.0352, 0.5028, 0.2558], ["Al", 0.7073, 0.36, 0.6447], ["Al", 0.3737, 0.9131, 0.6133], ["O", 0.8753, 0.287, 0.3259], ["Al", 0.237, 0.0507, 0.7542], ["O", 0.9518, 0.4019, 0.5101], ["Al", 0.6947, 0.6434, 0.4227], ["Al", 0.178, 0.7861, 0.4], ["O", 0.1914, 0.6664, 0.3495], ["O", 0.1918, 0.2446, 0.4528], ["O", 0.5315, 0.5112, 0.7581], ["O", 0.0114, 0.108, 0.637], ["O", 0.267, 0.102, 0.3049], ["O", 0.7246, 0.922, 0.4719], ["Ti", 0.6136, 0.4549, 0.5579], ["O", 0.0683, 0.5275, 0.6009], ["Ti", 0.7281, 0.5836, 0.3134], ["O", 0.7845, 0.527, 0.7837], ["O", 0.6459, 0.9523, 0.7264], ["Ti", 0.466, 0.6435, 0.3014], ["Al", 0.3411, 0.7606, 0.5067], ["H", 0.3384, 0.124, 0.2727], ["H", 0.746, 0.1799, 0.2287], ["H", 0.195, 0.3458, 0.2495], ["H", 0.4157, 0.0943, 0.2127], ["H", 0.2389, 0.7413, 0.9084], ["H", 0.2832, 0.4678, 0.8202], ["H", 0.8847, 0.0941, 0.8159], ["H", 0.1077, 0.9705, 0.8307]]}, "structure_after_r2scan": {"lattice_angstrom": [[11.424, 0.0, 0.0], [-5.712, 9.894, 0.0], [0.0, 0.0, 25.2]], "sites_fractional": [["W", 0.2023, 0.7377, 0.0681], ["Se", 0.8703, 0.4051, 0.0007], ["Se", 0.8691, 0.4053, 0.133], ["W", 0.3697, 0.0726, 0.068], ["Se", 0.0371, 0.7387, 0.0012], ["Se", 0.0345, 0.7372, 0.1337], ["W", 0.2024, 0.2382, 0.068], ["Se", 0.8699, 0.9045, 0.0011], ["Se", 0.8696, 0.9047, 0.134], ["W", 0.3697, 0.5715, 0.068], ["Se", 0.0365, 0.238, 0.0011], ["Se", 0.035, 0.2376, 0.1339], ["W", 0.5358, 0.9039, 0.0678], ["Se", 0.202, 0.5701, 0.0022], ["Se", 0.2021, 0.5705, 0.1343], ["W", 0.5364, 0.4059, 0.0669], ["Se", 0.2031, 0.0719, 0.0016], ["Se", 0.2024, 0.0717, 0.1344], ["W", 0.7028, 0.7382, 0.0675], ["Se", 0.3683, 0.4049, 0.0013], ["Se", 0.3701, 0.4047, 0.1341], ["W", 0.8701, 0.0712, 0.0672], ["Se", 0.5355, 0.7378, 0.0014], ["Se", 0.5367, 0.7378, 0.1343], ["W", 0.7031, 0.2384, 0.0665], ["Se", 0.3696, 0.9061, 0.0024], ["Se", 0.3695, 0.9046, 0.1342], ["W", 0.8692, 0.5717, 0.0669], ["Se", 0.5355, 0.238, 0.0007], ["Se", 0.5389, 0.2416, 0.1325], ["W", 0.0363, 0.9048, 0.0677], ["Se", 0.7028, 0.5724, 0.0007], ["Se", 0.7028, 0.5715, 0.1336], ["W", 0.0356, 0.4039, 0.0677], ["Se", 0.7024, 0.07, 0.001], ["Se", 0.7035, 0.0717, 0.133], ["O", 0.2697, 0.7615, 0.795], ["Ti", 0.2435, 0.7922, 0.7298], ["O", 0.3501, 0.6563, 0.2594], ["O", 0.33, 0.7335, 0.9037], ["O", 0.3576, 0.4015, 0.662], ["O", 0.7085, 0.4995, 0.6175], ["O", 0.6713, 0.6299, 0.5574], ["O", 0.147, 0.7781, 0.2597], ["O", 0.7203, 0.2434, 0.2417], ["Al", 0.1407, 0.1352, 0.2925], ["O", 0.2705, 0.7167, 0.4389], ["Al", 0.0932, 0.6837, 0.5915], ["O", 0.9873, 0.0857, 0.5275], ["O", 0.8547, 0.3994, 0.6861], ["Al", 0.3589, 0.1199, 0.3612], ["O", 0.8585, 0.7281, 0.2798], ["O", 0.4281, 0.4474, 0.5384], ["O", 0.7962, 0.1076, 0.6142], ["O", 0.526, 0.7942, 0.8126], ["Al", 0.3968, 0.5523, 0.4942], ["O", 0.3512, 0.7985, 0.67], ["O", 0.4897, 0.7334, 0.5207], ["O", 0.5631, 0.6169, 0.4608], ["Al", 0.5895, 0.9042, 0.3391], ["O", 0.0656, 0.8164, 0.3589], ["Al", 0.3631, 0.7242, 0.8387], ["Al", 0.7505, 0.3782, 0.7452], ["Ti", 0.5341, 0.8095, 0.6713], ["Al", 0.3472, 0.1067, 0.5742], ["Al", 0.3042, 0.6174, 0.39], ["Al", 0.689, 0.8934, 0.7866], ["O", 0.0621, 0.6768, 0.6621], ["O", 0.6918, 0.7401, 0.7757], ["Al", 0.6243, 0.9872, 0.4644], ["O", 0.7593, 0.3187, 0.4213], ["Al", 0.7357, 0.1236, 0.7074], ["O", 0.8098, 0.6699, 0.6953], ["Al", 0.4056, 0.3548, 0.7251], ["O", 0.1672, 0.2411, 0.2407], ["O", 0.3319, 0.4902, 0.3399], ["O", 0.7055, 0.1249, 0.5106], ["O", 0.0061, 0.9666, 0.2855], ["O", 0.3082, 0.49, 0.4328], ["O", 0.8227, 0.7275, 0.4688], ["O", 0.0346, 0.9778, 0.4384], ["O", 0.5501, 0.986, 0.2927], ["Ti", 0.0062, 0.113, 0.4036], ["Al", 0.5841, 0.3111, 0.4024], ["O", 0.6318, 0.7284, 0.652], ["O", 0.607, 0.3432, 0.7016], ["Al", 0.7117, 0.6025, 0.7535], ["Ti", 0.7688, 0.7175, 0.621], ["O", 0.6652, 0.4883, 0.388], ["O", 0.6238, 0.152, 0.6624], ["Ti", 0.0591, 0.199, 0.699], ["O", 0.2109, 0.1445, 0.582], ["Al", 0.1212, 0.0218, 0.6382], ["O", 0.7477, 0.4734, 0.5029], ["Al", 0.8318, 0.8658, 0.3136], ["Al", 0.0316, 0.4951, 0.6697], ["O", 0.4552, 0.9286, 0.4827], ["Al", 0.8912, 0.0426, 0.5852], ["Al", 0.1031, 0.4431, 0.5458], ["O", 0.782, 0.4598, 0.2953], ["O", 0.3693, 0.9891, 0.7329], ["O", 0.0263, 0.7106, 0.446], ["Ti", 0.7752, 0.3166, 0.4992], ["O", 0.1545, 0.092, 0.7042], ["Ti", 0.6667, 0.7703, 0.5131], ["O", 0.6762, 0.1997, 0.7577], ["O", 0.4332, 0.1204, 0.2407], ["O", 0.1444, 0.2156, 0.3547], ["O", 0.8046, 0.0183, 0.825], ["O", 0.0953, 0.3679, 0.6718], ["O", 0.6616, 0.8205, 0.3029], ["Al", 0.8692, 0.3791, 0.2754], ["O", 0.2564, 0.9778, 0.6264], ["Al", 0.3967, 0.0423, 0.4655], ["O", 0.9712, 0.8577, 0.6382], ["O", 0.1931, 0.0473, 0.8178], ["O", 0.465, 0.2843, 0.588], ["Al", 0.5123, 0.1591, 0.7241], ["O", 0.1578, 0.5723, 0.7219], ["Al", 0.0409, 0.8279, 0.29], ["Al", 0.2906, 0.3505, 0.3922], ["Ti", 0.8037, 0.2046, 0.3865], ["O", 0.4271, 0.6497, 0.7178], ["O", 0.2593, 0.7817, 0.564], ["Ti", 0.2574, 0.4876, 0.7093], ["O", 0.9355, 0.2146, 0.4278], ["Al", 0.5054, 0.6389, 0.7796], ["O", 0.5305, 0.2092, 0.4611], ["O", 0.8773, 0.0087, 0.359], ["O", 0.5399, 0.1983, 0.3438], ["O", 0.649, 0.025, 0.3951], ["Al", 0.9851, 0.7623, 0.6902], ["Ti", 0.3113, 0.3387, 0.5918], ["O", 0.967, 0.6913, 0.5589], ["O", 0.571, 0.55, 0.2883], ["Ti", 0.1339, 0.0967, 0.4985], ["O", 0.2366, 0.346, 0.7483], ["Al", 0.9012, 0.6415, 0.4977], ["O", 0.1677, 0.3454, 0.5721], ["O", 0.9005, 0.1589, 0.7258], ["O", 0.3915, 0.206, 0.7474], ["O", 0.2538, 0.5683, 0.5192], ["O", 0.4655, 0.0514, 0.5739], ["O", 0.7103, 0.2945, 0.5762], ["Al", 0.9584, 0.8088, 0.4141], ["Al", 0.57, 0.14, 0.2822], ["O", 0.4004, 0.2797, 0.3902], ["O", 0.7869, 0.866, 0.5746], ["O", 0.8007, 0.7437, 0.3719], ["O", 0.1124, 0.8496, 0.7371], ["O", 0.3086, 0.9755, 0.4036], ["O", 0.5418, 0.9057, 0.6114], ["Ti", 0.6485, 0.1029, 0.5853], ["O", 0.4651, 0.7413, 0.3633], ["O", 0.2768, 0.0479, 0.5083], ["O", 0.3528, 0.5619, 0.8211], ["Ti", 0.1827, 0.6445, 0.2749], ["O", 0.0358, 0.4876, 0.2568], ["Al", 0.7018, 0.3482, 0.6434], ["Al", 0.3683, 0.9008, 0.6129], ["O", 0.8683, 0.2695, 0.3241], ["Al", 0.2377, 0.0392, 0.7533], ["O", 0.949, 0.3901, 0.5096], ["Al", 0.6911, 0.6311, 0.4223], ["Al", 0.175, 0.7733, 0.3991], ["O", 0.1882, 0.6536, 0.3494], ["O", 0.187, 0.2323, 0.4541], ["O", 0.5276, 0.5005, 0.7584], ["O", 0.0099, 0.1001, 0.6374], ["O", 0.2653, 0.0884, 0.3034], ["O", 0.7236, 0.9124, 0.4716], ["Ti", 0.6093, 0.4447, 0.5566], ["O", 0.0653, 0.5167, 0.5998], ["Ti", 0.7283, 0.5731, 0.3141], ["O", 0.7834, 0.5153, 0.7819], ["O", 0.6483, 0.9424, 0.7208], ["Ti", 0.466, 0.6316, 0.302], ["Al", 0.3372, 0.7509, 0.5061], ["H", 0.3445, 0.1036, 0.2669], ["H", 0.7299, 0.1874, 0.2148], ["H", 0.1807, 0.3299, 0.2469], ["H", 0.4013, 0.0485, 0.2146], ["H", 0.2637, 0.7589, 0.9116], ["H", 0.29, 0.4683, 0.8283], ["H", 0.8758, 0.1019, 0.8113], ["H", 0.1186, 0.9706, 0.8341]]}, "definitions": "The barrier for holes is the channel's valence edge less the insulator's, and that for electrons is the insulator's conduction edge less the channel's. By our own rule, the glass's valence edge passes over one filled level for every 20 anions, which in oxides usually puts it 0.2 to 0.7 eV under the highest, and with nitrogen can put it further. Its conduction edge passes over up to as many empty levels that are spread over fewer than ten atoms.", "run_times": ["r²SCAN and HSE06 on the channel in our DFT code, 2 runs (3 to 12 atoms): 24 to 45 s each on 16 vCPUs (AMD EPYC, Intel Xeon).", "melt, quench and vibrations of the glass with PET-MAD, 6 runs (114 atoms): 2,612 to 3,048 s each on 4 vCPUs (AMD EPYC).", "r²SCAN relaxation of the glass in our DFT code, 6 runs (114 atoms): 104 to 600 s each on 16 vCPUs (AMD EPYC, Intel Xeon).", "levels of the glass in our DFT code, once with HSE06 and twice with dielectric-dependent PBE0, 6 runs (114 atoms): 201 to 953 s each on 16 vCPUs (AMD EPYC).", "melt and quench of the film with PET-MAD, 16 runs (150 atoms): 995 to 2,243 s each on 4 vCPUs (AMD EPYC, Intel Xeon).", "relaxation of the sheet on the film with PET-MAD and D3, 16 runs (186 atoms): 412 to 1,109 s each on 4 vCPUs (AMD EPYC).", "r²SCAN+rVV10 relaxation of the stack in our DFT code, 16 runs (186 atoms): 77 to 430 s each on 16 vCPUs (AMD EPYC, Intel Xeon)."]}